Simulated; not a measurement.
{"material": "amorphous Zr₀.₈Y₀.₂O₁.₆₃N₀.₁₈ on GaN", "family": "amorphous insulators on GaN and silicon carbide", "design": {"channel": "GaN", "host": "Zr", "guest": "Y", "share": 0.2, "nitrogen": 0.1}, "what": "one periodic stack of amorphous Zr₀.₈Y₀.₂O₁.₆₃N₀.₁₈ and GaN(0001), with two interfaces", "formula": "Ga120Y8Zr32H18N128O73", "method": "Quenched from the melt with the learned potential PET-MAD, and partly relaxed in r²SCAN with the channel's inner planes held. The barriers use this stack's line-up, HSE06 edges for the channel, and dielectric-dependent PBE0 edges for the vibrating glass. The channel is two mirrored halves, whose backs are capped with hydrogen and face each other across a gap.", "check_against_measurements": {"summary": "Barriers for holes were compared with 18 photoemission values from three groups, mostly of simple oxides on GaN. A change of insulator within one group's values was 0.63 eV off, against 1.03 eV for predicting no change, but among the metal oxides alone it was hardly better than predicting no change. Barriers for electrons failed the same check (1.6 eV off, no better than no change), and oxynitrides, the interface's own dipole and the other properties are unchecked.", "properties": {"barrier for holes": {"bar": "missed, with an error in a change of 0.63 eV, where 0.5 was allowed and predicting no change gives 1.03", "least_change_taken_as_resolved": "0.65 eV"}}, "failed": {"barrier for electrons": "an error in a change of 1.63 eV, against a bar of 0.50 and 1.60 for predicting no change"}}, "known_limit": "Against 12 measured cases on GaN and SiC, ten of this method's conduction edges were within about 0.8 eV, as often high as low. MgO's was about 3 eV too low, and that of an oxide of Al and Ti 1.5 eV too high. So a change in the barrier for electrons between insulators was no better than predicting none.", "caveats": ["By our own rule, a cell is partly crystallised if its cations' strongest Bragg peak is over half a perfect crystal's. Glassy ones have 0.15 to 0.4 of it, and some lie between.", "The hybrid's gaps of these glasses can miss those of real films by about 2 eV either way. Silica's is 9.9 eV against a measured 8.9 (Afanas'ev and Stesmans, 2000), and MgO's barriers on GaN are 2.3 eV for holes and 0.1 for electrons, against a measured 1.2 and 2.8 (Supardan and colleagues, 2019)."], "against_photoemission": "This very pair wasn't compared. In the check's ZrO₂ on GaN, the insulator's conduction edge over the channel's valence edge is 0.32 eV below one group's measured value, and the barrier for holes is 0.75 eV above one group's measured value. Nitrogen moves the valence edge, and this design may miss by another amount.", "quench_ps": 13.8, "partly_crystallised": false, "strongest_bragg_peak_of_the_cations": 0.324, "barriers_ev": {"electrons": 1.332, "holes": 0.28}, "r2scan_gap_at_one_k_point_ev": 2.017, "largest_force_left_ev_angstrom": 0.174, "structure_from_learned_potential": {"lattice_angstrom": [[9.567, 5.524, 0.0], [-9.567, 5.524, 0.0], [0.0, 0.0, 45.792]], "sites_fractional": [["Ga", 0.9967, 0.4967, 0.6147], ["Ga", 0.166, 0.8326, 0.6051], ["Ga", 0.0013, 0.0026, 0.615], ["Ga", 0.1659, 0.3264, 0.6137], ["Ga", 0.3333, 0.6652, 0.6123], ["Ga", 0.3378, 0.1724, 0.6096], ["Ga", 0.5014, 0.5021, 0.6144], ["Ga", 0.6709, 0.8348, 0.6128], ["Ga", 0.5022, 0.0002, 0.6101], ["Ga", 0.6666, 0.3352, 0.6106], ["Ga", 0.8307, 0.6609, 0.6139], ["Ga", 0.8346, 0.1674, 0.6123], ["N", 0.1651, 0.6642, 0.5992], ["N", 0.3339, 0.0, 0.5977], ["N", 0.1661, 0.1627, 0.598], ["N", 0.3322, 0.4979, 0.5996], ["N", 0.5014, 0.8319, 0.5988], ["N", 0.5027, 0.3397, 0.5975], ["N", 0.6685, 0.6674, 0.5992], ["N", 0.8358, 0.9996, 0.5986], ["N", 0.6673, 0.1675, 0.598], ["N", 0.8353, 0.5005, 0.5981], ["N", 0.9974, 0.8319, 0.6003], ["N", 0.0034, 0.3352, 0.5995], ["Ga", 0.1661, 0.6639, 0.5554], ["Ga", 0.3347, 0.0014, 0.5545], ["Ga", 0.1656, 0.1662, 0.5558], ["Ga", 0.3334, 0.4988, 0.5566], ["Ga", 0.5007, 0.8326, 0.5558], ["Ga", 0.5011, 0.3356, 0.5553], ["Ga", 0.6665, 0.6663, 0.5564], ["Ga", 0.8337, 0.9998, 0.5562], ["Ga", 0.6678, 0.1674, 0.5555], ["Ga", 0.8341, 0.5006, 0.5559], ["Ga", 0.9971, 0.8334, 0.5559], ["Ga", 0.0009, 0.3338, 0.5566], ["N", 0.0, 0.5, 0.542], ["N", 0.1667, 0.8333, 0.542], ["N", 0.0, 0.0, 0.542], ["N", 0.1667, 0.3333, 0.542], ["N", 0.3333, 0.6667, 0.542], ["N", 0.3333, 0.1667, 0.542], ["N", 0.5, 0.5, 0.542], ["N", 0.6667, 0.8333, 0.542], ["N", 0.5, 0.0, 0.542], ["N", 0.6667, 0.3333, 0.542], ["N", 0.8333, 0.6667, 0.542], ["N", 0.8333, 0.1667, 0.542], ["Ga", 0.0, 0.5, 0.4993], ["Ga", 0.1667, 0.8333, 0.4993], ["Ga", 0.0, 0.0, 0.4993], ["Ga", 0.1667, 0.3333, 0.4993], ["Ga", 0.3333, 0.6667, 0.4993], ["Ga", 0.3333, 0.1667, 0.4993], ["Ga", 0.5, 0.5, 0.4993], ["Ga", 0.6667, 0.8333, 0.4993], ["Ga", 0.5, 0.0, 0.4993], ["Ga", 0.6667, 0.3333, 0.4993], ["Ga", 0.8333, 0.6667, 0.4993], ["Ga", 0.8333, 0.1667, 0.4993], ["N", 0.1667, 0.6667, 0.4853], ["N", 0.3333, 1.0, 0.4853], ["N", 0.1667, 0.1667, 0.4853], ["N", 0.3333, 0.5, 0.4853], ["N", 0.5, 0.8333, 0.4853], ["N", 0.5, 0.3333, 0.4853], ["N", 0.6667, 0.6667, 0.4853], ["N", 0.8333, 1.0, 0.4853], ["N", 0.6667, 0.1667, 0.4853], ["N", 0.8333, 0.5, 0.4853], ["N", 0.0, 0.8333, 0.4853], ["N", 1.0, 0.3333, 0.4853], ["Ga", 0.1667, 0.6667, 0.4426], ["Ga", 0.3333, 1.0, 0.4426], ["Ga", 0.1667, 0.1667, 0.4426], ["Ga", 0.3333, 0.5, 0.4426], ["Ga", 0.5, 0.8333, 0.4426], ["Ga", 0.5, 0.3333, 0.4426], ["Ga", 0.6667, 0.6667, 0.4426], ["Ga", 0.8333, 1.0, 0.4426], ["Ga", 0.6667, 0.1667, 0.4426], ["Ga", 0.8333, 0.5, 0.4426], ["Ga", 0.0, 0.8333, 0.4426], ["Ga", 1.0, 0.3333, 0.4426], ["N", 0.0, 0.5, 0.4286], ["N", 0.1667, 0.8333, 0.4286], ["N", 0.0, 0.0, 0.4286], ["N", 0.1667, 0.3333, 0.4286], ["N", 0.3333, 0.6667, 0.4286], ["N", 0.3333, 0.1667, 0.4286], ["N", 0.5, 0.5, 0.4286], ["N", 0.6667, 0.8333, 0.4286], ["N", 0.5, 0.0, 0.4286], ["N", 0.6667, 0.3333, 0.4286], ["N", 0.8333, 0.6667, 0.4286], ["N", 0.8333, 0.1667, 0.4286], ["Ga", 0.0, 0.5, 0.3859], ["Ga", 0.1667, 0.8333, 0.3859], ["Ga", 0.0, 0.0, 0.3859], ["Ga", 0.1667, 0.3333, 0.3859], ["Ga", 0.3333, 0.6667, 0.3859], ["Ga", 0.3333, 0.1667, 0.3859], ["Ga", 0.5, 0.5, 0.3859], ["Ga", 0.6667, 0.8333, 0.3859], ["Ga", 0.5, 0.0, 0.3859], ["Ga", 0.6667, 0.3333, 0.3859], ["Ga", 0.8333, 0.6667, 0.3859], ["Ga", 0.8333, 0.1667, 0.3859], ["N", 0.1667, 0.6667, 0.3719], ["N", 0.3333, 1.0, 0.3719], ["N", 0.1667, 0.1667, 0.3719], ["N", 0.3333, 0.5, 0.3719], ["N", 0.5, 0.8333, 0.3719], ["N", 0.5, 0.3333, 0.3719], ["N", 0.6667, 0.6667, 0.3719], ["N", 0.8333, 1.0, 0.3719], ["N", 0.6667, 0.1667, 0.3719], ["N", 0.8333, 0.5, 0.3719], ["N", 0.0, 0.8333, 0.3719], ["N", 1.0, 0.3333, 0.3719], ["H", 0.3333, 1.0, 0.3496], ["H", 0.1667, 0.1667, 0.3496], ["H", 0.3333, 0.5, 0.3496], ["H", 0.5, 0.8333, 0.3496], ["H", 0.6667, 0.6667, 0.3496], ["H", 0.6667, 0.1667, 0.3496], ["H", 0.8333, 0.5, 0.3496], ["H", 0.0, 0.8333, 0.3496], ["H", 1.0, 0.3333, 0.3496], ["Ga", 0.0032, 0.504, 0.0017], ["Ga", 0.1684, 0.8353, 0.9998], ["Ga", 0.0021, 0.9988, 0.0015], ["Ga", 0.1685, 0.3299, 0.0017], ["Ga", 0.3336, 0.6668, 0.9993], ["Ga", 0.3387, 0.1673, 0.0006], ["Ga", 0.5018, 0.501, 0.9985], ["Ga", 0.6667, 0.8317, 0.9999], ["Ga", 0.5002, 0.9969, 0.9998], ["Ga", 0.6797, 0.3371, 0.9982], ["Ga", 0.8342, 0.6666, 0.9984], ["Ga", 0.8398, 0.17, 0.0023], ["N", 0.1706, 0.6692, 0.0143], ["N", 0.3358, 0.0003, 0.0141], ["N", 0.1705, 0.1644, 0.0149], ["N", 0.3353, 0.5008, 0.0135], ["N", 0.5003, 0.8312, 0.0135], ["N", 0.5083, 0.336, 0.012], ["N", 0.6672, 0.6664, 0.0136], ["N", 0.8337, 0.9984, 0.0142], ["N", 0.6687, 0.1659, 0.0135], ["N", 0.8359, 0.5028, 0.0142], ["N", 0.9996, 0.8312, 0.0137], ["N", 0.0059, 0.3378, 0.0151], ["Ga", 0.1677, 0.6673, 0.0568], ["Ga", 0.3335, 0.9998, 0.0567], ["Ga", 0.1674, 0.1662, 0.0572], ["Ga", 0.3343, 0.5008, 0.0564], ["Ga", 0.5, 0.8328, 0.0565], ["Ga", 0.5017, 0.3343, 0.0558], ["Ga", 0.6669, 0.6665, 0.0562], ["Ga", 0.833, 0.9992, 0.0569], ["Ga", 0.6664, 0.1668, 0.0565], ["Ga", 0.8331, 0.5005, 0.0567], ["Ga", 0.9997, 0.8322, 0.0565], ["Ga", 0.0012, 0.3344, 0.0574], ["N", 0.0, 0.5, 0.0707], ["N", 0.1667, 0.8333, 0.0707], ["N", 0.0, 0.0, 0.0707], ["N", 0.1667, 0.3333, 0.0707], ["N", 0.3333, 0.6667, 0.0707], ["N", 0.3333, 0.1667, 0.0707], ["N", 0.5, 0.5, 0.0707], ["N", 0.6667, 0.8333, 0.0707], ["N", 0.5, 0.0, 0.0707], ["N", 0.6667, 0.3333, 0.0707], ["N", 0.8333, 0.6667, 0.0707], ["N", 0.8333, 0.1667, 0.0707], ["Ga", 0.0, 0.5, 0.1134], ["Ga", 0.1667, 0.8333, 0.1134], ["Ga", 0.0, 0.0, 0.1134], ["Ga", 0.1667, 0.3333, 0.1134], ["Ga", 0.3333, 0.6667, 0.1134], ["Ga", 0.3333, 0.1667, 0.1134], ["Ga", 0.5, 0.5, 0.1134], ["Ga", 0.6667, 0.8333, 0.1134], ["Ga", 0.5, 0.0, 0.1134], ["Ga", 0.6667, 0.3333, 0.1134], ["Ga", 0.8333, 0.6667, 0.1134], ["Ga", 0.8333, 0.1667, 0.1134], ["N", 0.1667, 0.6667, 0.1274], ["N", 0.3333, 1.0, 0.1274], ["N", 0.1667, 0.1667, 0.1274], ["N", 0.3333, 0.5, 0.1274], ["N", 0.5, 0.8333, 0.1274], ["N", 0.5, 0.3333, 0.1274], ["N", 0.6667, 0.6667, 0.1274], ["N", 0.8333, 1.0, 0.1274], ["N", 0.6667, 0.1667, 0.1274], ["N", 0.8333, 0.5, 0.1274], ["N", 0.0, 0.8333, 0.1274], ["N", 1.0, 0.3333, 0.1274], ["Ga", 0.1667, 0.6667, 0.1701], ["Ga", 0.3333, 1.0, 0.1701], ["Ga", 0.1667, 0.1667, 0.1701], ["Ga", 0.3333, 0.5, 0.1701], ["Ga", 0.5, 0.8333, 0.1701], ["Ga", 0.5, 0.3333, 0.1701], ["Ga", 0.6667, 0.6667, 0.1701], ["Ga", 0.8333, 1.0, 0.1701], ["Ga", 0.6667, 0.1667, 0.1701], ["Ga", 0.8333, 0.5, 0.1701], ["Ga", 0.0, 0.8333, 0.1701], ["Ga", 1.0, 0.3333, 0.1701], ["N", 0.0, 0.5, 0.1841], ["N", 0.1667, 0.8333, 0.1841], ["N", 0.0, 0.0, 0.1841], ["N", 0.1667, 0.3333, 0.1841], ["N", 0.3333, 0.6667, 0.1841], ["N", 0.3333, 0.1667, 0.1841], ["N", 0.5, 0.5, 0.1841], ["N", 0.6667, 0.8333, 0.1841], ["N", 0.5, 0.0, 0.1841], ["N", 0.6667, 0.3333, 0.1841], ["N", 0.8333, 0.6667, 0.1841], ["N", 0.8333, 0.1667, 0.1841], ["Ga", 0.0, 0.5, 0.2269], ["Ga", 0.1667, 0.8333, 0.2269], ["Ga", 0.0, 0.0, 0.2269], ["Ga", 0.1667, 0.3333, 0.2269], ["Ga", 0.3333, 0.6667, 0.2269], ["Ga", 0.3333, 0.1667, 0.2269], ["Ga", 0.5, 0.5, 0.2269], ["Ga", 0.6667, 0.8333, 0.2269], ["Ga", 0.5, 0.0, 0.2269], ["Ga", 0.6667, 0.3333, 0.2269], ["Ga", 0.8333, 0.6667, 0.2269], ["Ga", 0.8333, 0.1667, 0.2269], ["N", 0.1667, 0.6667, 0.2408], ["N", 0.3333, 1.0, 0.2408], ["N", 0.1667, 0.1667, 0.2408], ["N", 0.3333, 0.5, 0.2408], ["N", 0.5, 0.8333, 0.2408], ["N", 0.5, 0.3333, 0.2408], ["N", 0.6667, 0.6667, 0.2408], ["N", 0.8333, 1.0, 0.2408], ["N", 0.6667, 0.1667, 0.2408], ["N", 0.8333, 0.5, 0.2408], ["N", 0.0, 0.8333, 0.2408], ["N", 1.0, 0.3333, 0.2408], ["H", 0.3333, 1.0, 0.2631], ["H", 0.1667, 0.1667, 0.2631], ["H", 0.3333, 0.5, 0.2631], ["H", 0.5, 0.8333, 0.2631], ["H", 0.6667, 0.6667, 0.2631], ["H", 0.6667, 0.1667, 0.2631], ["H", 0.8333, 0.5, 0.2631], ["H", 0.0, 0.8333, 0.2631], ["H", 1.0, 0.3333, 0.2631], ["Zr", 0.671, 0.6701, 0.6804], ["N", 0.1975, 0.4499, 0.7271], ["O", 0.8629, 0.0286, 0.8574], ["O", 0.9595, 0.3096, 0.7645], ["Zr", 0.8596, 0.6007, 0.7456], ["O", 0.0869, 0.1535, 0.8185], ["O", 0.1615, 0.8218, 0.9602], ["O", 0.7152, 0.3275, 0.9576], ["O", 0.6295, 0.0709, 0.7544], ["O", 0.9484, 0.0551, 0.7673], ["O", 0.494, 0.9881, 0.9595], ["Y", 0.4051, 0.4688, 0.7443], ["N", 0.852, 0.3664, 0.8905], ["N", 0.1182, 0.4703, 0.9157], ["Zr", 0.1803, 0.1435, 0.9359], ["O", 0.2955, 0.3258, 0.9063], ["Y", 0.2965, 0.4856, 0.6798], ["O", 0.3322, 0.6744, 0.6528], ["Zr", 0.4865, 0.8361, 0.6769], ["O", 0.5213, 0.1659, 0.891], ["O", 0.4921, 0.9947, 0.651], ["O", 0.2386, 0.3018, 0.7722], ["O", 0.7759, 0.8472, 0.9093], ["Y", 0.2305, 0.0914, 0.7956], ["O", 0.3085, 0.8032, 0.9015], ["Zr", 0.295, 0.4755, 0.9337], ["O", 0.2204, 0.7266, 0.7524], ["O", 0.192, 0.5507, 0.7939], ["O", 0.5012, 0.6712, 0.7002], ["O", 0.4648, 0.6329, 0.9097], ["Zr", 0.5524, 0.0147, 0.7988], ["O", 0.6609, 0.9872, 0.6979], ["Zr", 0.7677, 0.8126, 0.8648], ["O", 0.3604, 0.9589, 0.7771], ["Zr", 0.6222, 0.3914, 0.8009], ["Zr", 0.801, 0.5059, 0.8724], ["O", 0.1925, 0.3154, 0.9619], ["O", 0.9734, 0.4976, 0.6543], ["O", 0.2148, 0.7641, 0.8453], ["Zr", 0.4424, 0.1792, 0.8533], ["O", 0.8088, 0.6355, 0.6543], ["O", 0.1849, 0.3048, 0.6531], ["O", 0.5144, 0.4821, 0.7863], ["Zr", 0.8974, 0.342, 0.9338], ["O", 0.8057, 0.7343, 0.7656], ["O", 0.508, 0.5299, 0.6545], ["Zr", 0.4132, 0.7824, 0.8558], ["N", 0.565, 0.6892, 0.8427], ["O", 0.4963, 0.0276, 0.8421], ["O", 0.838, 0.1568, 0.6514], ["Zr", 0.2459, 0.9092, 0.7334], ["O", 0.7162, 0.3817, 0.7645], ["Y", 0.528, 0.171, 0.9372], ["O", 0.3217, 0.6632, 0.9572], ["O", 0.1129, 0.8635, 0.801], ["Zr", 0.1388, 0.8504, 0.877], ["O", 0.4946, 0.5173, 0.958], ["Zr", 0.9353, 0.7114, 0.8179], ["Zr", 0.8589, 0.0482, 0.6819], ["Zr", 0.7785, 0.2563, 0.7378], ["O", 0.1672, 0.0155, 0.9032], ["O", 0.5821, 0.8983, 0.8795], ["O", 0.749, 0.136, 0.8181], ["O", 0.2356, 0.0447, 0.8486], ["Zr", 0.1521, 0.6773, 0.9347], ["O", 0.9768, 0.6065, 0.7811], ["Zr", 0.0756, 0.4938, 0.8724], ["O", 0.6592, 0.3332, 0.6509], ["O", 0.4205, 0.853, 0.7165], ["O", 0.0123, 0.0142, 0.6551], ["O", 0.9209, 0.4735, 0.7219], ["Zr", 0.0747, 0.2365, 0.7413], ["O", 0.673, 0.9118, 0.7853], ["Zr", 0.9552, 0.9076, 0.7396], ["O", 0.6752, 0.8388, 0.6543], ["Zr", 0.8481, 0.0221, 0.9362], ["O", 0.9497, 0.551, 0.8418], ["O", 0.3674, 0.3389, 0.847], ["O", 0.3676, 0.1849, 0.6491], ["O", 0.6732, 0.2709, 0.7026], ["O", 0.7243, 0.0978, 0.9188], ["Y", 0.2231, 0.3956, 0.8168], ["O", 0.3301, 0.3222, 0.7041], ["Y", 0.7114, 0.1315, 0.8699], ["O", 0.4288, 0.8079, 0.8106], ["Y", 0.1076, 0.1548, 0.8682], ["N", 0.0243, 0.7771, 0.7262], ["O", 0.0283, 0.6561, 0.8989], ["Zr", 0.2298, 0.7604, 0.7967], ["N", 0.6623, 0.5704, 0.8902], ["Zr", 0.0962, 0.5192, 0.7528], ["O", 0.727, 0.5861, 0.8185], ["O", 0.8051, 0.6555, 0.9587], ["Y", 0.5078, 0.8508, 0.9264], ["Zr", 0.5026, 0.1526, 0.6761], ["O", 0.5182, 0.6892, 0.7588], ["O", 0.7796, 0.8543, 0.7125], ["Zr", 0.8144, 0.4652, 0.6788], ["Zr", 0.4678, 0.5209, 0.8721], ["O", 0.0643, 0.329, 0.8527], ["O", 0.4611, 0.197, 0.8058], ["N", 0.941, 0.7824, 0.8612], ["N", 0.3215, 0.0491, 0.6981], ["O", 0.651, 0.3477, 0.8451], ["Zr", 0.6016, 0.8756, 0.738], ["O", 0.0413, 0.0841, 0.709], ["O", 0.0114, 0.1441, 0.9116], ["O", 0.3474, 0.1655, 0.9593], ["O", 0.8304, 0.8498, 0.817], ["O", 0.7188, 0.5537, 0.7082], ["Zr", 0.6669, 0.654, 0.9328], ["Zr", 0.8735, 0.0518, 0.8096], ["O", 0.8986, 0.2003, 0.7134], ["O", 0.007, 0.0129, 0.9607], ["O", 0.1726, 0.0297, 0.7506], ["O", 0.295, 0.5657, 0.8592], ["Zr", 0.6339, 0.7043, 0.7976], ["Zr", 0.2149, 0.1476, 0.6803], ["O", 0.886, 0.1914, 0.963], ["O", 0.9991, 0.5127, 0.9611], ["O", 0.6688, 0.8378, 0.9584]]}, "structure_after_r2scan": {"lattice_angstrom": [[9.567, 5.524, 0.0], [-9.567, 5.524, 0.0], [0.0, 0.0, 45.792]], "sites_fractional": [["Ga", 0.9932, 0.4942, 0.6152], ["Ga", 0.1648, 0.8317, 0.6061], ["Ga", 0.9994, 0.0022, 0.6152], ["Ga", 0.1641, 0.3261, 0.6133], ["Ga", 0.3314, 0.6641, 0.6125], ["Ga", 0.3353, 0.1708, 0.6099], ["Ga", 0.4984, 0.5008, 0.6144], ["Ga", 0.6686, 0.8339, 0.6133], ["Ga", 0.5013, 0.9993, 0.6115], ["Ga", 0.6634, 0.3328, 0.6115], ["Ga", 0.8278, 0.6584, 0.6144], ["Ga", 0.8315, 0.1644, 0.6137], ["N", 0.1623, 0.6625, 0.5994], ["N", 0.3332, 0.9987, 0.5981], ["N", 0.1645, 0.1618, 0.5979], ["N", 0.3299, 0.4975, 0.5991], ["N", 0.4996, 0.8315, 0.5989], ["N", 0.5005, 0.338, 0.5976], ["N", 0.667, 0.667, 0.5993], ["N", 0.8337, 0.9984, 0.5988], ["N", 0.6654, 0.1658, 0.5984], ["N", 0.8323, 0.4981, 0.5984], ["N", 0.9957, 0.8306, 0.6006], ["N", 0.9993, 0.3322, 0.5998], ["Ga", 0.1657, 0.6637, 0.5558], ["Ga", 0.3348, 0.0012, 0.555], ["Ga", 0.1655, 0.1661, 0.5559], ["Ga", 0.3331, 0.4989, 0.5566], ["Ga", 0.5007, 0.8329, 0.5562], ["Ga", 0.501, 0.3355, 0.5557], ["Ga", 0.6664, 0.6665, 0.5567], ["Ga", 0.8334, 0.9999, 0.5566], ["Ga", 0.6675, 0.1672, 0.556], ["Ga", 0.8336, 0.5001, 0.5563], ["Ga", 0.9969, 0.8332, 0.5563], ["Ga", 1.0, 0.3332, 0.557], ["N", 0.0, 0.5, 0.542], ["N", 0.1667, 0.8333, 0.542], ["N", 0.0, 0.0, 0.542], ["N", 0.1667, 0.3333, 0.542], ["N", 0.3333, 0.6667, 0.542], ["N", 0.3333, 0.1667, 0.542], ["N", 0.5, 0.5, 0.542], ["N", 0.6667, 0.8333, 0.542], ["N", 0.5, 0.0, 0.542], ["N", 0.6667, 0.3333, 0.542], ["N", 0.8333, 0.6667, 0.542], ["N", 0.8333, 0.1667, 0.542], ["Ga", 0.0, 0.5, 0.4993], ["Ga", 0.1667, 0.8333, 0.4993], ["Ga", 0.0, 0.0, 0.4993], ["Ga", 0.1667, 0.3333, 0.4993], ["Ga", 0.3333, 0.6667, 0.4993], ["Ga", 0.3333, 0.1667, 0.4993], ["Ga", 0.5, 0.5, 0.4993], ["Ga", 0.6667, 0.8333, 0.4993], ["Ga", 0.5, 0.0, 0.4993], ["Ga", 0.6667, 0.3333, 0.4993], ["Ga", 0.8333, 0.6667, 0.4993], ["Ga", 0.8333, 0.1667, 0.4993], ["N", 0.1667, 0.6667, 0.4853], ["N", 0.3333, 1.0, 0.4853], ["N", 0.1667, 0.1667, 0.4853], ["N", 0.3333, 0.5, 0.4853], ["N", 0.5, 0.8333, 0.4853], ["N", 0.5, 0.3333, 0.4853], ["N", 0.6667, 0.6667, 0.4853], ["N", 0.8333, 1.0, 0.4853], ["N", 0.6667, 0.1667, 0.4853], ["N", 0.8333, 0.5, 0.4853], ["N", 0.0, 0.8333, 0.4853], ["N", 1.0, 0.3333, 0.4853], ["Ga", 0.1667, 0.6667, 0.4426], ["Ga", 0.3333, 1.0, 0.4426], ["Ga", 0.1667, 0.1667, 0.4426], ["Ga", 0.3333, 0.5, 0.4426], ["Ga", 0.5, 0.8333, 0.4426], ["Ga", 0.5, 0.3333, 0.4426], ["Ga", 0.6667, 0.6667, 0.4426], ["Ga", 0.8333, 1.0, 0.4426], ["Ga", 0.6667, 0.1667, 0.4426], ["Ga", 0.8333, 0.5, 0.4426], ["Ga", 0.0, 0.8333, 0.4426], ["Ga", 1.0, 0.3333, 0.4426], ["N", 0.0, 0.5, 0.4286], ["N", 0.1667, 0.8333, 0.4286], ["N", 0.0, 0.0, 0.4286], ["N", 0.1667, 0.3333, 0.4286], ["N", 0.3333, 0.6667, 0.4286], ["N", 0.3333, 0.1667, 0.4286], ["N", 0.5, 0.5, 0.4286], ["N", 0.6667, 0.8333, 0.4286], ["N", 0.5, 0.0, 0.4286], ["N", 0.6667, 0.3333, 0.4286], ["N", 0.8333, 0.6667, 0.4286], ["N", 0.8333, 0.1667, 0.4286], ["Ga", 0.0, 0.5, 0.3859], ["Ga", 0.1667, 0.8333, 0.3859], ["Ga", 0.0, 0.0, 0.3859], ["Ga", 0.1667, 0.3333, 0.3859], ["Ga", 0.3333, 0.6667, 0.3859], ["Ga", 0.3333, 0.1667, 0.3859], ["Ga", 0.5, 0.5, 0.3859], ["Ga", 0.6667, 0.8333, 0.3859], ["Ga", 0.5, 0.0, 0.3859], ["Ga", 0.6667, 0.3333, 0.3859], ["Ga", 0.8333, 0.6667, 0.3859], ["Ga", 0.8333, 0.1667, 0.3859], ["N", 0.1667, 0.6667, 0.3719], ["N", 0.3333, 1.0, 0.3719], ["N", 0.1667, 0.1667, 0.3719], ["N", 0.3333, 0.5, 0.3719], ["N", 0.5, 0.8333, 0.3719], ["N", 0.5, 0.3333, 0.3719], ["N", 0.6667, 0.6667, 0.3719], ["N", 0.8333, 1.0, 0.3719], ["N", 0.6667, 0.1667, 0.3719], ["N", 0.8333, 0.5, 0.3719], ["N", 0.0, 0.8333, 0.3719], ["N", 1.0, 0.3333, 0.3719], ["H", 0.3333, 1.0, 0.3496], ["H", 0.1667, 0.1667, 0.3496], ["H", 0.3333, 0.5, 0.3496], ["H", 0.5, 0.8333, 0.3496], ["H", 0.6667, 0.6667, 0.3496], ["H", 0.6667, 0.1667, 0.3496], ["H", 0.8333, 0.5, 0.3496], ["H", 0.0, 0.8333, 0.3496], ["H", 1.0, 0.3333, 0.3496], ["Ga", 0.0021, 0.5062, 0.0014], ["Ga", 0.1671, 0.8369, 0.9997], ["Ga", 0.0011, 0.0008, 0.0009], ["Ga", 0.1674, 0.3323, 0.0015], ["Ga", 0.3319, 0.6684, 0.9992], ["Ga", 0.3367, 0.1687, 0.0002], ["Ga", 0.5002, 0.5032, 0.9985], ["Ga", 0.6655, 0.8335, 0.9999], ["Ga", 0.4988, 0.9981, 0.9999], ["Ga", 0.6782, 0.3387, 0.9984], ["Ga", 0.832, 0.6676, 0.9983], ["Ga", 0.8381, 0.1717, 0.002], ["N", 0.1695, 0.6711, 0.0144], ["N", 0.3346, 0.0022, 0.0142], ["N", 0.1693, 0.1664, 0.0146], ["N", 0.3339, 0.5025, 0.0137], ["N", 0.499, 0.8324, 0.0137], ["N", 0.5067, 0.3375, 0.0121], ["N", 0.6661, 0.6681, 0.0138], ["N", 0.8334, 0.0008, 0.0141], ["N", 0.6675, 0.1672, 0.0137], ["N", 0.835, 0.5045, 0.0143], ["N", 0.9982, 0.8331, 0.0136], ["N", 0.0045, 0.3395, 0.0149], ["Ga", 0.1675, 0.6675, 0.0567], ["Ga", 0.3333, 0.0001, 0.0565], ["Ga", 0.1672, 0.1664, 0.057], ["Ga", 0.334, 0.5011, 0.0563], ["Ga", 0.4997, 0.833, 0.0564], ["Ga", 0.5015, 0.3345, 0.0557], ["Ga", 0.6667, 0.6667, 0.0562], ["Ga", 0.833, 0.9995, 0.0567], ["Ga", 0.6662, 0.1668, 0.0564], ["Ga", 0.833, 0.5008, 0.0566], ["Ga", 0.9993, 0.8326, 0.0562], ["Ga", 0.001, 0.3347, 0.0572], ["N", 0.0, 0.5, 0.0707], ["N", 0.1667, 0.8333, 0.0707], ["N", 0.0, 0.0, 0.0707], ["N", 0.1667, 0.3333, 0.0707], ["N", 0.3333, 0.6667, 0.0707], ["N", 0.3333, 0.1667, 0.0707], ["N", 0.5, 0.5, 0.0707], ["N", 0.6667, 0.8333, 0.0707], ["N", 0.5, 0.0, 0.0707], ["N", 0.6667, 0.3333, 0.0707], ["N", 0.8333, 0.6667, 0.0707], ["N", 0.8333, 0.1667, 0.0707], ["Ga", 0.0, 0.5, 0.1134], ["Ga", 0.1667, 0.8333, 0.1134], ["Ga", 0.0, 0.0, 0.1134], ["Ga", 0.1667, 0.3333, 0.1134], ["Ga", 0.3333, 0.6667, 0.1134], ["Ga", 0.3333, 0.1667, 0.1134], ["Ga", 0.5, 0.5, 0.1134], ["Ga", 0.6667, 0.8333, 0.1134], ["Ga", 0.5, 0.0, 0.1134], ["Ga", 0.6667, 0.3333, 0.1134], ["Ga", 0.8333, 0.6667, 0.1134], ["Ga", 0.8333, 0.1667, 0.1134], ["N", 0.1667, 0.6667, 0.1274], ["N", 0.3333, 1.0, 0.1274], ["N", 0.1667, 0.1667, 0.1274], ["N", 0.3333, 0.5, 0.1274], ["N", 0.5, 0.8333, 0.1274], ["N", 0.5, 0.3333, 0.1274], ["N", 0.6667, 0.6667, 0.1274], ["N", 0.8333, 1.0, 0.1274], ["N", 0.6667, 0.1667, 0.1274], ["N", 0.8333, 0.5, 0.1274], ["N", 0.0, 0.8333, 0.1274], ["N", 1.0, 0.3333, 0.1274], ["Ga", 0.1667, 0.6667, 0.1701], ["Ga", 0.3333, 1.0, 0.1701], ["Ga", 0.1667, 0.1667, 0.1701], ["Ga", 0.3333, 0.5, 0.1701], ["Ga", 0.5, 0.8333, 0.1701], ["Ga", 0.5, 0.3333, 0.1701], ["Ga", 0.6667, 0.6667, 0.1701], ["Ga", 0.8333, 1.0, 0.1701], ["Ga", 0.6667, 0.1667, 0.1701], ["Ga", 0.8333, 0.5, 0.1701], ["Ga", 0.0, 0.8333, 0.1701], ["Ga", 1.0, 0.3333, 0.1701], ["N", 0.0, 0.5, 0.1841], ["N", 0.1667, 0.8333, 0.1841], ["N", 0.0, 0.0, 0.1841], ["N", 0.1667, 0.3333, 0.1841], ["N", 0.3333, 0.6667, 0.1841], ["N", 0.3333, 0.1667, 0.1841], ["N", 0.5, 0.5, 0.1841], ["N", 0.6667, 0.8333, 0.1841], ["N", 0.5, 0.0, 0.1841], ["N", 0.6667, 0.3333, 0.1841], ["N", 0.8333, 0.6667, 0.1841], ["N", 0.8333, 0.1667, 0.1841], ["Ga", 0.0, 0.5, 0.2269], ["Ga", 0.1667, 0.8333, 0.2269], ["Ga", 0.0, 0.0, 0.2269], ["Ga", 0.1667, 0.3333, 0.2269], ["Ga", 0.3333, 0.6667, 0.2269], ["Ga", 0.3333, 0.1667, 0.2269], ["Ga", 0.5, 0.5, 0.2269], ["Ga", 0.6667, 0.8333, 0.2269], ["Ga", 0.5, 0.0, 0.2269], ["Ga", 0.6667, 0.3333, 0.2269], ["Ga", 0.8333, 0.6667, 0.2269], ["Ga", 0.8333, 0.1667, 0.2269], ["N", 0.1667, 0.6667, 0.2408], ["N", 0.3333, 1.0, 0.2408], ["N", 0.1667, 0.1667, 0.2408], ["N", 0.3333, 0.5, 0.2408], ["N", 0.5, 0.8333, 0.2408], ["N", 0.5, 0.3333, 0.2408], ["N", 0.6667, 0.6667, 0.2408], ["N", 0.8333, 1.0, 0.2408], ["N", 0.6667, 0.1667, 0.2408], ["N", 0.8333, 0.5, 0.2408], ["N", 0.0, 0.8333, 0.2408], ["N", 1.0, 0.3333, 0.2408], ["H", 0.3333, 1.0, 0.2631], ["H", 0.1667, 0.1667, 0.2631], ["H", 0.3333, 0.5, 0.2631], ["H", 0.5, 0.8333, 0.2631], ["H", 0.6667, 0.6667, 0.2631], ["H", 0.6667, 0.1667, 0.2631], ["H", 0.8333, 0.5, 0.2631], ["H", 0.0, 0.8333, 0.2631], ["H", 1.0, 0.3333, 0.2631], ["Zr", 0.6653, 0.6606, 0.6809], ["N", 0.1812, 0.4458, 0.7271], ["O", 0.8485, 0.0356, 0.8564], ["O", 0.947, 0.3086, 0.7655], ["Zr", 0.8453, 0.5955, 0.7466], ["O", 0.0684, 0.1523, 0.8175], ["O", 0.1605, 0.8271, 0.9603], ["O", 0.7122, 0.3292, 0.9582], ["O", 0.6048, 0.0771, 0.7565], ["O", 0.926, 0.0458, 0.7661], ["O", 0.4895, 0.989, 0.9599], ["Y", 0.3903, 0.467, 0.7438], ["N", 0.8407, 0.3675, 0.8914], ["N", 0.112, 0.4768, 0.915], ["Zr", 0.1781, 0.1511, 0.9348], ["O", 0.2922, 0.3331, 0.9064], ["Y", 0.285, 0.4829, 0.6798], ["O", 0.3293, 0.6741, 0.6528], ["Zr", 0.4868, 0.828, 0.6768], ["O", 0.5125, 0.174, 0.8919], ["O", 0.4912, 0.9912, 0.6525], ["O", 0.2237, 0.2957, 0.7717], ["O", 0.7678, 0.8474, 0.9093], ["Y", 0.2159, 0.0894, 0.7955], ["O", 0.3108, 0.8028, 0.9019], ["Zr", 0.2892, 0.4826, 0.9335], ["O", 0.2296, 0.7256, 0.7531], ["O", 0.176, 0.5472, 0.7945], ["O", 0.4886, 0.6602, 0.7005], ["O", 0.4612, 0.6362, 0.9098], ["Zr", 0.5303, 0.0225, 0.8016], ["O", 0.6531, 0.9497, 0.7061], ["Zr", 0.747, 0.8229, 0.8644], ["O", 0.3401, 0.9538, 0.7771], ["Zr", 0.6034, 0.389, 0.8008], ["Zr", 0.7823, 0.4984, 0.8729], ["O", 0.1876, 0.3216, 0.9616], ["O", 0.9655, 0.4884, 0.6546], ["O", 0.1955, 0.7507, 0.8472], ["Zr", 0.4281, 0.1804, 0.8546], ["O", 0.8008, 0.6258, 0.6543], ["O", 0.1777, 0.3052, 0.6525], ["O", 0.4937, 0.4769, 0.7864], ["Zr", 0.8973, 0.348, 0.9339], ["O", 0.7914, 0.7326, 0.7639], ["O", 0.4992, 0.5266, 0.6536], ["Zr", 0.4008, 0.7804, 0.857], ["N", 0.5486, 0.686, 0.8424], ["O", 0.481, 0.0264, 0.8453], ["O", 0.8201, 0.1413, 0.6525], ["Zr", 0.2311, 0.9026, 0.7333], ["O", 0.7043, 0.3824, 0.7654], ["Y", 0.5255, 0.1731, 0.9375], ["O", 0.3173, 0.6657, 0.9576], ["O", 0.0996, 0.8625, 0.8032], ["Zr", 0.1196, 0.8531, 0.8758], ["O", 0.4896, 0.522, 0.9585], ["Zr", 0.9164, 0.7154, 0.8186], ["Zr", 0.849, 0.0363, 0.6833], ["Zr", 0.7658, 0.2523, 0.7391], ["O", 0.1598, 0.0184, 0.9031], ["O", 0.5824, 0.8961, 0.8783], ["O", 0.7321, 0.1391, 0.8183], ["O", 0.2219, 0.0476, 0.8484], ["Zr", 0.1491, 0.6845, 0.934], ["O", 0.9713, 0.6109, 0.7815], ["Zr", 0.0696, 0.5041, 0.8713], ["O", 0.6499, 0.3244, 0.6514], ["O", 0.3975, 0.863, 0.712], ["O", 0.0082, 0.0166, 0.655], ["O", 0.9068, 0.466, 0.7226], ["Zr", 0.0579, 0.2333, 0.7418], ["O", 0.6468, 0.9113, 0.7868], ["Zr", 0.9441, 0.9017, 0.738], ["O", 0.6661, 0.8372, 0.6545], ["Zr", 0.8431, 0.0233, 0.936], ["O", 0.9317, 0.5561, 0.8425], ["O", 0.3538, 0.3372, 0.8465], ["O", 0.3566, 0.1763, 0.6493], ["O", 0.66, 0.2597, 0.7031], ["O", 0.7115, 0.0919, 0.9188], ["Y", 0.2108, 0.3939, 0.8162], ["O", 0.3235, 0.326, 0.7035], ["Y", 0.7015, 0.1334, 0.87], ["O", 0.4092, 0.8125, 0.8123], ["Y", 0.0882, 0.1533, 0.8669], ["N", 0.0157, 0.7663, 0.7278], ["O", 0.0233, 0.6656, 0.8994], ["Zr", 0.2103, 0.7551, 0.7977], ["N", 0.6448, 0.5597, 0.8913], ["Zr", 0.0854, 0.521, 0.7525], ["O", 0.7107, 0.5848, 0.8168], ["O", 0.7992, 0.6568, 0.959], ["Y", 0.5079, 0.8552, 0.9263], ["Zr", 0.4875, 0.1446, 0.6772], ["O", 0.4956, 0.6863, 0.7599], ["O", 0.8086, 0.84, 0.7029], ["Zr", 0.8049, 0.455, 0.6793], ["Zr", 0.4555, 0.5169, 0.8725], ["O", 0.054, 0.3342, 0.8526], ["O", 0.4505, 0.1869, 0.8064], ["N", 0.9256, 0.7935, 0.8612], ["N", 0.306, 0.0513, 0.6992], ["O", 0.6348, 0.3481, 0.8451], ["Zr", 0.5417, 0.8723, 0.7427], ["O", 0.0347, 0.0886, 0.7091], ["O", 0.0047, 0.1489, 0.9114], ["O", 0.3424, 0.1687, 0.9592], ["O", 0.8113, 0.8503, 0.8165], ["O", 0.7077, 0.5411, 0.708], ["Zr", 0.661, 0.6543, 0.9327], ["Zr", 0.8538, 0.0524, 0.8078], ["O", 0.8783, 0.1896, 0.7143], ["O", 0.0049, 0.0188, 0.9604], ["O", 0.1538, 0.0204, 0.7511], ["O", 0.2847, 0.5648, 0.8603], ["Zr", 0.6156, 0.7033, 0.7976], ["Zr", 0.2048, 0.1493, 0.6802], ["O", 0.8791, 0.1929, 0.9627], ["O", 0.9983, 0.5185, 0.9613], ["O", 0.6667, 0.8413, 0.9589]]}, "definitions": "The barrier for holes is the channel's valence edge less the insulator's, and that for electrons is the insulator's conduction edge less the channel's. By our own rule, the glass's valence edge passes over one filled level for every 20 anions, which in oxides usually puts it 0.2 to 0.7 eV under the highest, and with nitrogen can put it further. Its conduction edge passes over up to as many empty levels that are spread over fewer than ten atoms.", "run_times": ["r²SCAN and HSE06 on the channel's crystal (4 atoms): 11 s on 16 vCPUs (Intel Xeon).", "melt, quench and vibrations of the glass with PET-MAD, 6 runs (98 atoms): 2,125 to 4,148 s each on 4 vCPUs (AMD EPYC).", "r²SCAN relaxation of the glass in the DFT code, 6 runs (98 atoms): 139 to 574 s each on 16 vCPUs (Intel Xeon).", "levels of the glass in the DFT code, once with HSE06 and twice with dielectric-dependent PBE0, 6 runs (98 atoms): 274 to 1,052 s each on 16 vCPUs (Intel Xeon).", "melt and quench of the insulator on the channel with PET-MAD, 10 runs (289 atoms): 1,428 to 4,522 s each on 16 vCPUs (AMD EPYC).", "r²SCAN relaxation of the stack in the DFT code, 10 runs (379 atoms): 509 to 1,255 s each on 16 vCPUs (Intel Xeon)."]}